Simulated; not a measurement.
{"step": "SiH2* → SiH* + H*", "face": "tetragonal MoSi₂(112)", "about": "Part of a network of reactions for the thermal atomic layer deposition of MoSi2 on itself. The slab was cut from the crystal at rev-vdW-DF2's lattice (a = 3.215, c = 7.867 Å), and is 8.3 Å thick, with its lowest 57% of atoms held and Si outermost. In rev-vdW-DF2 it had the lowest surface energy of 19 endings of 9 low-index faces that aren't polar, each in its smallest cell, at chemical potentials midway between those of the film's equilibria with its two neighbouring solids. In rev-vdW-DF2's tests of this slab with Cl, CO and an adatom, a finer k-mesh than the energies' moved an energy of adsorption by up to 0.02 eV (1.8%), a wider cell (where the site was the same) by 0.03 eV (2.3%), and more held layers by 0.09 eV (7.4%), where the percentages are of those energies' mean size. Its outer atoms shift off their symmetric places, in patterns that lie within 0.02 eV a cell of one another. The film is taken to be this form of the crystal, though it may grow in another, or be amorphous.", "method": "Plane-wave PAW DFT in our DFT code. rev-vdW-DF2 made the structures and vibrations, from starts that learned potentials proposed, and r²SCAN+rVV10, optB88-vdW and RPBE are single points on those structures. optB88-vdW is close kin to rev-vdW-DF2, so their agreement shows little, and RPBE has no dispersion, so it binds large fragments too weakly. A star marks what is adsorbed. Each fragment is alone in its cell on a clean face, where a film that grows is crowded and rough. Energies are electronic, with no zero-point energy unless they say so. The slab is Mo24Si60, with its lowest 48 atoms held, in a cell of 1.24 nm² by 25 Å, with a dipole correction. Its k-mesh is 2×2 shifted for structures and 3×3 for energies, which are extrapolated from a Gaussian smearing of 0.2 eV. Each energy had a search for lower electronic states. rev-vdW-DF2's also tested for a magnet, and the other methods have spin only where it found one. Wavenumbers are with the slab held still, so by the reduced mass the stretch of a bond to one of its atoms is too low, by up to about half where that atom is much the lighter. Reactants and products are each at their lowest found, and apart, from runs that aren't among those timed here. Atoms count as bonded within 1.22 times the sum of their covalent radii plus 0.1 Å, and hollows of different stacking aren't told apart.", "search": "The learned potential PET-MAD began 18 scans and 40 guesses with the bonds half made, and refined the lowest, which it also tried at 24 other places. Another learned potential climbed from 32 copies of the lowest tops. A second search began from a low pose of SiH2* that DFT had relaxed, and DFT also tried pulling that apart. DFT tried 5 of the lowest paths, and a lower one may exist. Moves between sites and conformers are taken to be faster than the step. One calculator jumped between all these structures, which is the likely cause of any warning on its trajectory's energy.", "known_errors": ["Against 15 barriers of small molecules on Ru, Rh, Ir and NiAl, derived from measurements (three are those of functionals that match molecular beams, one of them RPBE), the mean absolute error was 0.41 eV (46% of the mean size) in rev-vdW-DF2, 0.50 (55%) in r²SCAN+rVV10, 0.35 (39%) in optB88-vdW and 0.16 (18%) in RPBE. On average rev-vdW-DF2 put the 7 from the gas 0.56 eV (77%) too low, the 5 splittings on the surface 0.29 eV (31%) too low and the 3 recombinations 0.28 eV (22%) too high. In rev-vdW-DF2, 29 differences between them of over 0.2 eV (0.87 on average) were 58% off, and 86% had the right sign. So rev-vdW-DF2 missed our pass mark (0.2 eV and 25%, with differences under 50% off and 85% right in sign). RPBE met it. Trends between faces are barely tested. No measured case had a halogen, a precursor or a large ligand, or was on Mo or a silicide.", "A random 162 steps were searched again on PET-MAD alone, about three times as hard and from another seed. In rev-vdW-DF2 its top was over 0.1 eV lower (about 14% of a typical barrier) in 24, and that much higher in 11. Only 10 of the lower ones were converged saddles that lead to the products, and those were at most 0.5 eV lower.", "As a test of the program alone, VASP made r²SCAN+rVV10 single points on the same structures for 1099 steps of smaller fragments without spin. Its barriers differed from our DFT code's by a mean 0.004 eV (0.6% of their mean size), and by at most 0.03."], "outcome": "The top is a saddle that was converged on DFT's forces, with a negative curvature along its mode. DFT relaxations from its two sides gave the structures before and after it. Those could stop at 0.05 eV/Å, so either may be a shelf and no true minimum.", "top_above_the_reactants_eV": {"rev-vdW-DF2": 0.57, "r²SCAN+rVV10": 0.65, "optB88-vdW": 0.63, "RPBE": 0.64, "range": "0.08 eV, 13% of their mean size (0.08 eV without RPBE)"}, "reaction_energy_eV": {"rev-vdW-DF2": -0.22, "r²SCAN+rVV10": -0.29, "optB88-vdW": -0.13, "RPBE": -0.25, "range": "0.16 eV, 72% of their mean size (0.16 eV without RPBE)", "signs": "agree"}, "rates": {"about": "By transition-state theory, at kT/h over the highest in free energy of the top and the two sides, with no tunnelling, diffusion or count of equivalent paths. Where two fragments meet, a constant is per site, and is to be multiplied by both coverages. The adsorbate's atoms vibrate harmonically on a rigid slab, with imaginary modes and those under 50 cm⁻¹ raised to that, which understates the entropy of what is loosely bound.", "°C": [200, 300, 400], "forward": {"rev-vdW-DF2_zero_point_change_to_the_top_eV": -0.06, "rev-vdW-DF2_prefactor_over_the_top_at_300_°C_per_s": "2.5e+12", "log10_rate_constant_per_s": {"rev-vdW-DF2": [6.9, 7.9, 8.6], "r²SCAN+rVV10": [6.1, 7.3, 8.1], "optB88-vdW": [6.4, 7.4, 8.2], "RPBE": [6.2, 7.3, 8.1], "range": [0.8, 0.6, 0.5], "range_without_RPBE": [0.8, 0.6, 0.5]}}, "backward": {"rev-vdW-DF2_zero_point_change_to_the_top_eV": -0.04, "rev-vdW-DF2_prefactor_over_the_top_at_300_°C_per_s": "5.7e+12", "log10_rate_constant_per_s": {"rev-vdW-DF2": [4.7, 6.2, 7.2], "r²SCAN+rVV10": [3.2, 4.9, 6.1], "optB88-vdW": [5.1, 6.5, 7.4], "RPBE": [3.7, 5.3, 6.4], "range": [1.9, 1.6, 1.3], "range_without_RPBE": [1.9, 1.6, 1.3]}}}, "in_rev-vdW-DF2": {"apart": {"SiH2*": "Si to 1 Mo and 1 Si", "H*": "H to 1 Si", "SiH*": "Si to 1 Mo and 4 Si"}, "along_the_path": {"before": {"eV_against_the_top_on_the_structures_mesh": -0.08, "parting_Si1–H2_Å": 1.67, "bonded": "Si to 1 Mo and 2 Si; H to 1 Mo"}, "top": {"eV_against_the_top_on_the_structures_mesh": 0.0, "parting_Si1–H2_Å": 2.0, "bonded": "Si to 1 Mo and 2 Si; H to 1 Mo"}, "after": {"eV_against_the_top_on_the_structures_mesh": -0.13, "parting_Si1–H2_Å": 2.63, "bonded": "Si to 1 Mo and 2 Si; H to 1 Mo and 1 Si"}}, "at_the_top": {"bonds_to_the_slab_Å": {"Si1–Si(s)": [2.27, 2.29], "Si1–Mo(s)": [2.57], "H2–Mo(s)": [1.78]}, "own_bonds_Å": {"Si1–H3": 1.5}, "bader_charge_e": -0.19, "bader_charges_e": {"Si1": 0.72, "H2": -0.3, "H3": -0.61}, "work_function_eV": {"clean": 4.58, "with_it": 4.46}, "d_band_centre_of_the_bonded_atoms_when_clean_eV": -0.28, "largest_move_of_a_slab_atom_Å": 0.57, "wavenumbers_cm-1": "447i 202 316 336 496 521 599 1612 2114", "structure_Å": "Si1 0.00 0.00 1.11; H2 0.32 -1.90 0.56; H3 -0.61 -0.29 2.45; Mo(s) -0.11 -1.34 -1.08; Si(s) -1.11 1.26 -0.41; Si(s) 2.11 0.17 0.22"}}, "doubts": ["Some of these results are doubtful; see the notes after them."], "notes_on_the_results": {"doubts": ["SiH* moves distant atoms of the slab by up to 0.42 Å, so its energy may include a change of the face itself."]}, "run_times": ["a search for a fragment's poses with the learned potential PET-MAD (87 atoms): 127 s on 16 vCPUs (AMD EPYC).", "a search for a step's saddles with the learned potential PET-MAD, 2 runs (87 atoms): 625 to 992 s each on 16 vCPUs (AMD EPYC, Intel Xeon).", "rev-vdW-DF2 search for a saddle and its ends in our DFT code, with the learned potential PET-MAD choosing the steps, 3 runs (87 atoms): 466 to 797 s each on 16 vCPUs (AMD EPYC, Intel Xeon).", "rev-vdW-DF2 relaxation of a slab in our DFT code (84 atoms): 23 s on 16 vCPUs (AMD EPYC).", "rev-vdW-DF2 single point on a slab in our DFT code, with a search for lower electronic states, 3 runs (84 to 87 atoms): 16 to 644 s each on 16 vCPUs (AMD EPYC, Intel Xeon).", "r²SCAN+rVV10 single point on a slab in our DFT code, with a search for lower electronic states, 2 runs (84 to 87 atoms): 92 to 176 s each on 16 vCPUs (AMD EPYC, Intel Xeon).", "optB88-vdW single point on a slab in our DFT code, with a search for lower electronic states, 2 runs (84 to 87 atoms): 29 to 82 s each on 16 vCPUs (AMD EPYC, Intel Xeon).", "RPBE single point on a slab in our DFT code, with a search for lower electronic states, 2 runs (84 to 87 atoms): 41 to 72 s each on 16 vCPUs (AMD EPYC, Intel Xeon).", "searches for saddles and their ends with a learned potential, and not DFT (87 atoms): 18 s on one shared H100.", "rev-vdW-DF2 force constants of an adsorbate by finite differences in our DFT code (87 atoms): 286 s on 16 vCPUs (Intel Xeon)."]}